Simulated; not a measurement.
{"formula": "Ca2NiRuO6", "space_group": "C2/m", "property": "magnetocrystalline anisotropy and orbital moments", "method": {"name": "r²SCAN with spin–orbit coupling, by second variation with a local stand-in for r²SCAN's exchange–correlation kernel in the spins' response", "program": "dft", "known_error": "On 20 ferromagnetic metals in our tests, given their measured structures and orders, it had the measured easy direction for 15 and the anisotropy constant within a factor of two for 10, but another order can reverse its sign."}, "notes": ["These values belong to the calculated collinear order, which may well not be the real one, and another order would have others.", "The finest k-mesh has 2,744 points, with 72 empty bands and a smearing of 0.1 eV.", "An element's sites are numbered as they come in the structure.", "The remaining notes are on the crystal's structure and ground state.", "r²SCAN+U can choose the wrong magnetic order, or give one to a crystal that really has none."], "caution": "The crystal's structure or ground state is in some doubt; see the notes after the results.", "values": {"anisotropy_constant_MJ_per_m3": null}, "structure": {"cell": {"a": 9.35, "b": 5.411, "c": 5.467, "beta": 125.38}, "sites": [["Ca", "4i", 0.2502, 0, 0.7348], ["Ni", "2a", 0, 0, 0], ["Ru", "2d", 0, 0.5, 0.5], ["O", "4i", 0.2599, 0, 0.1654], ["O", "8j", 0.0533, 0.2541, 0.3112]], "relaxed_in": "r²SCAN+U (U = 2.4 eV on Ni)", "starting_structure": "a calculated one from the Alexandria database"}, "ground_state": {"method": "r²SCAN+U", "program": "dft", "energy_above_hull_meV_per_atom": 21, "magnetic_order": "ferromagnetic", "kind_of_order_is_decided_in_this_method": false}, "notes_on_the_results": {"notes": ["None of the figures below is given as a value, since it is an oxide or a halide that comes out as a metal, which is often false and then spoils the anisotropy.", "Spin–orbit coupling is added to the collinear state by second variation. In r²SCAN the spin moments within atomic spheres are Ni 1.54, Ru 1.20, O1 0.14, O2 0.11 μB. This calculation leaves out the U, so its moments and gap differ from the ground state's. The net spin moment gives μ₀M = 0.41 T. The magnetic atoms are taken to be those of Ni and Ru.", "The easiest direction comes out as [0.46 0 1]. Spins along b cost 0.79 meV per magnetic atom more, and along [1 0 −0.64], the hardest, 1.08. The barrier between the first two is K = 2.25 MJ/m³, to within about 0.29 from the k-points and their smearing.", "Orbital moments within atomic spheres, in second variation, with the spins along [0.46 0 1] and then along b, and positive where parallel to the atom's spin: Ni 0.074 and 0.078; Ru −0.081 and −0.053; O1 −0.012 and 0.002; O2 0.002 and −0.005 μB.", "The remaining notes are on the crystal's structure and ground state.", "The magnetic order is undecided, since the lowest states are too close to rank with confidence.", "The crystal comes out as a metal with its U, which suits insulators: a U favours moments, and an order of charges or orbitals that would open a gap can be missed.", "The ground state leaves out spin–orbit coupling, which is strong on Ru, and can change or remove the moments, and with them the order and any gap."]}, "run_times": {"this_property": ["r²SCAN single point with force-theorem magnetic anisotropy, 2 runs (10 atoms, 7×7×7 k-mesh, spin-polarised): 39 s and 97 s (14×14×14 k-mesh for the non-self-consistent bands) on 16 vCPUs (AMD EPYC).", "pymatgen, Ewald sums of magnetic dipoles: 1 s on 4 vCPUs (AMD EPYC).", "Together these used 36 vCPU-minutes."]}}